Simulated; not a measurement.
{"formula": "NaCuNpCl6", "space_group": "P-31c", "property": "Bader charges", "method": {"name": "r²SCAN+U+rVV10 (U = 3 eV on Cu), with Bader's analysis of the density", "program": "our DFT code", "known_error": "In our tests on over 100 crystals, our DFT code's and VASP's mean charges of an element differed by 0.01 e in the median, and by about 0.3 e at most, in perchlorates, where our DFT code's match a calculation with all the electrons."}, "notes": ["A Bader charge is not an oxidation state: in a salt it's usually smaller, and in an alloy it also counts how the atoms share the space.", "Our own script averages the atoms' charges, and gives any maximum of the density on a bond between two like atoms of a non-metal or metalloid to those atoms.", "The values leave out spin–orbit coupling.", "The remaining notes are on the crystal's structure and ground state.", "A partly filled 5f shell has several states in r²SCAN, and a calculation can end in one that is up to 0.1 eV per atom above the lowest, with another gap and another ranking of the magnetic orders.", "The ground state's moments on neptunium are the spins alone, without the orbital moments that spin–orbit coupling brings. The real moments on neptunium, and their order, may be quite different, or they may vanish.", "r²SCAN puts the filled 5f levels of neptunium too high and the empty ones too low, so the real gap may be much wider than r²SCAN's, as it was by 1.5 to 2 eV in our tests of three dioxides.", "r²SCAN+U+rVV10 can choose the wrong magnetic order, or give one to a crystal that really has none."], "caution": "The crystal's structure or ground state is in some doubt; see the notes after the results.", "values": {"mean_charges_e": {"Na": 0.89, "Cu": 0.7, "Np": 2.33, "Cl": -0.65}, "mean_basin_volumes_Å3": {"Na": 9.1, "Cu": 12.3, "Np": 18.2, "Cl": 30.5}}, "structure": {"cell": {"a": 6.452, "c": 12.373}, "sites": [["Na", "2b", 0, 0, 0], ["Cu", "2c", "1/3", "2/3", 0.25], ["Np", "2d", "2/3", "1/3", 0.25], ["Cl", "12i", 0.0091, 0.3531, 0.1295]], "relaxed_in": "r²SCAN+U+rVV10 (U = 3 eV on Cu)", "starting_structure": "a calculated one from the Alexandria database"}, "ground_state": {"method": "r²SCAN+U+rVV10", "program": "our DFT code", "energy_above_hull_meV_per_atom": 16, "magnetic_order": "ferromagnetic", "kind_of_order_is_decided_in_this_method": false}, "notes_on_the_results": {"notes": ["The remaining notes are on the crystal's structure and ground state.", "The magnetic order is undecided, since the lowest states are too close to rank with confidence."]}, "run_times": {"this_property": ["Our DFT code, r²SCAN+U+rVV10 single point with Bader charges (18 atoms, 108 k-points, spin-polarised): 50 s on 16 vCPUs (Intel Xeon)."]}}